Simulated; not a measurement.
{"formula": "SrSe", "space_group": "Fm-3m", "property": "point defect", "of": {"defect": "interstitial H"}, "method": {"name": "r²SCAN+rVV10 supercell at one k-point, searched from several starting structures in PBEsol, corrected for its size, and set against HSE06's band edges", "program": "VASP 6.6.1, with our DFT code for the band edges and the permittivity, and pydefect 0.10.1 for the correction", "known_error": "Hydrogen's levels were 0.07 eV from measured ones on average in eight semiconductors, though in wide gaps it came out deep where a shallow state is also seen; formation energies were 0.5 eV off for Schottky and Frenkel pairs, nearly all in halides, and a like calculation of neutral oxygen vacancies was 0.8 eV off."}, "notes": ["Charges from +1 to −1 were calculated, in a supercell of 54 atoms whose images lie 13.2 Å apart. There, at one mean-value k-point, away from Γ, VASP relaxed nine defect structures with PBEsol, and then, with r²SCAN+rVV10, the best at each charge that the defect held. A relaxation stops, often at its first step in the second functional, once it is predicted to gain under 4 meV more in the first or 8 meV in the second, and that gain is counted. One that runs out of steps may have up to 50 meV left. The size correction (after Kumagai and Oba) uses a static permittivity of 10.2.", "H₂ is taken as no richer than at 1000 K and 1 bar, and all else is at 0 K.", "The remaining notes are on the crystal's structure and ground state.", "The gap in r²SCAN+rVV10 is typically 20 to 30% too narrow, by our tests."], "caution": "Some of these results are doubtful; see the notes after them.", "values": {"host_band_gap_eV": 3.06, "stable_charges": [1, -1], "transition_levels": [{"charges": "+1/-1", "above_valence_band_eV": 1.71, "below_conduction_band_eV": 1.36}], "formation_energy_with_fermi_level_at_valence_band_top_eV": {"+1": 0.54, "0": 2.56, "-1": 3.95}, "formation_energy_with_fermi_level_in_mid_gap_eV": 2.07, "growth_for_these_energies": {"favours_the_defect": "most", "chemical_potentials_from_elements_at_0_K_eV": {"H": -0.71}, "in_equilibrium_with": ["H₂ gas at 1000 K and 1 bar"]}, "capture_of_a_carrier": {"charge_before": 0, "captures": "electron", "zero_phonon_line_eV": 1.67, "relaxation_energy_eV": 0.78, "mean_phonon_energy_meV": 18, "huang_rhys_factor": 43.8, "classical_barrier_to_nonradiative_capture_eV": 0.26, "emission_peak_if_radiative_eV": 0.89, "emission_width_at_300_K_eV": 0.48}}, "structure": {"cell": {"a": 6.243}, "sites": [["Sr", "4a", 0, 0, 0], ["Se", "4b", 0.5, 0.5, 0.5]], "relaxed_in": "r²SCAN+rVV10", "starting_structure": "a measured one from the Crystallography Open Database"}, "ground_state": {"method": "r²SCAN+rVV10", "program": "our DFT code", "energy_above_hull_meV_per_atom": 0, "magnetic_order": "none"}, "notes_on_the_results": {"notes": ["Aligned by the mean electrostatic potential, HSE06's valence-band top lies 0.32 eV below r²SCAN+rVV10's, and its conduction-band bottom 0.18 eV above r²SCAN+rVV10's, whose gap is 2.57 eV with the supercell's settings. Unless it is said below, a deep level stays put while those edges move, so its depth changes by that edge's shift.", "The level (+1/−1) takes more than one electron at once (negative U), and there the charge 0 lies 0.31 eV higher.", "At a charge of +1, it has 1 Se at 1.50 Å. At a charge of −1, it has 4 Sr at 2.48 Å and 4 Se at 2.91 Å.", "At a charge of 0 the defect can capture an electron from the conduction-band bottom, which frees 1.67 eV. The atoms then move, by 4.3 amu^½ Å in mass-weighted distance, and give 0.78 eV to phonons, so the emission peaks at 0.89 eV. Of that relaxation, 0.17 eV is the correction for the cell's size, mostly for the ions' polarisation beyond it. The motion and its forces are only those within the cell. By the forces that set off that motion, the phonons' mean energy is 18 meV, and so the Huang–Rhys factor is 44. That makes the band 0.28 eV wide at half its height in the cold, and 0.48 eV at 300 K. The two states' parabolas cross 0.26 eV up, which is the classical barrier to capture without light. Any error in HSE06's gap passes into these energies. This capture is at the level (0/−1), 1.39 eV above the valence-band top and 1.67 eV below the conduction-band bottom. That isn't among the levels above, since the state at a charge of 0 misses being stable by 0.31 eV where it comes nearest. In that state, with one unpaired electron and 44% of the atoms' spin on one H, it has 4 Sr at 2.65 Å and 4 Se at 2.76 Å. Stiff modes rule the phonons' mean energy, so the Huang–Rhys factor is a lower bound. In our tests in GaN, this method's emission peaks were 0.15 to 0.9 eV too low.", "Only the nearest neighbours are listed, so longer bonds may be left out. HSE06 often makes so wide a gap too narrow, by a few tenths of an eV or, in the widest, by over 2 eV, so levels may lie further from one edge or both than is given, and one just inside the true gap may be missed. The edges' error also passes into the formation energies of charged states, and of those with a shallow or localised carrier."]}, "run_times": {"this_property": ["Our DFT code, r²SCAN single point, 2 runs (2 atoms): 4 s (5×5×5 k-mesh) and 5 s (9×9×9 k-mesh) on 4 vCPUs (AMD EPYC).", "Our DFT code, r²SCAN single point with band energies, 2 runs (2 atoms, 5×5×5 k-mesh): 3 s (bands at 6 k-points) and 5 s (bands at 46 k-points) on 4 vCPUs (AMD EPYC).", "Our DFT code, HSE06 single point with band energies (2 atoms, 5×5×5 k-mesh, bands at 1 k-point): 9 s on 16 vCPUs (Intel Xeon).", "Our DFT code, r²SCAN single point with band energies (2 atoms, 7×7×7 k-mesh, bands at 4 k-points): 6 s on 4 vCPUs (Intel Xeon).", "Our DFT code, r²SCAN DFPT Γ-point phonons, permittivity and Born charges with their ground state (2 atoms, 5×5×5 k-mesh, further k-points of its own for the field's response): 25 s on 4 vCPUs (Intel Xeon).", "pydefect, finite-size charge corrections, 11 runs: 2 to 3 s each on 4 vCPUs (AMD EPYC), summing to 24 s.", "Its runs, timed or not, include those on the perfect crystal, and any on an element, but not those behind its hull of competing phases."]}}